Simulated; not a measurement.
{"formula": "LiTl2InCl6", "space_group": "Fm-3m", "property": "relaxed structure and formation energy", "method": {"name": "r²SCAN+rVV10", "program": "our DFT code"}, "notes": ["A learned potential took the relaxation's first steps, and DFT finished it. No distortion of lower symmetry was looked for, except any that an order of spins or orbitals brings, so the crystal may be unstable against one.", "The values with spin–orbit coupling rest on a further run, with no atom moved. All the others leave it out. In our tests on six compounds, our DFT code and VASP differed by 0.01 eV per atom on average in the coupling's effect on the formation energy.", "The hull is built from a list of measured and predicted phases of these elements, in the same method. Most of those were relaxed by a learned potential and then loosely by DFT, which in a few left the potential's cell as it was.", "Without spin–orbit coupling, which lowers free atoms of Tl, Pb, Bi and Po, the cohesive energy is too high.", "The formation energy is relative to bcc Li, hcp Tl, fcc In and Cl₂ molecules.", "The relaxed crystal is itself among the listed phases, one from the Materials Project.", "Without spin–orbit coupling, the gap in r²SCAN+rVV10 of a halide of Tl or Pb is typically about 10% too narrow."], "caution": "Some of these results are doubtful; see the notes after them.", "values": {"formation_energy_eV_per_atom": -1.519, "energy_above_hull_meV_per_atom": 6, "cohesive_energy_eV_per_atom": 3.2, "band_gap_eV": 3.64, "gap_is_direct": true, "least_direct_gap_eV": 3.64, "density_g_per_cm3": 4.96, "volume_Å3_per_atom": 24.89, "magnetic_order": "none", "formation_energy_with_spin_orbit_eV_per_atom": -1.479, "band_gap_with_spin_orbit_eV": 3.63, "least_direct_gap_with_spin_orbit_eV": 3.63, "dimensions_of_bonding": 3, "is_polar": false, "nearest_neighbours_Å": {"Li–Cl": 2.49, "In–Cl": 2.5, "Tl–Cl": 3.53}, "neighbours": {"Li": "6 Cl at 2.49 Å [LiCl₆ octahedron]", "Tl": "12 Cl at 3.53 Å [TlCl₁₂ cuboctahedron]", "In": "6 Cl at 2.50 Å [InCl₆ octahedron]", "Cl": "1 Li at 2.49 Å, 1 In at 2.50 Å and 4 Tl at 3.53 Å"}, "lowest_mixture_of_other_formulas": [{"formula": "Tl3InCl6", "space_group": "P4_2/m", "share_of_atoms": 0.667, "formation_energy_eV_per_atom": -1.358, "structure_is_by_analogy": true}, {"formula": "LiCl", "space_group": "Fm-3m", "share_of_atoms": 0.2, "formation_energy_eV_per_atom": -2.126, "structure_is_from": "the Materials Project"}, {"formula": "InCl3", "space_group": "C2/m", "share_of_atoms": 0.133, "formation_energy_eV_per_atom": -1.461, "structure_is_by_analogy": true}], "energy_above_that_mixture_meV_per_atom": 6}, "structure": {"cell": {"a": 9.985}, "sites": [["Li", "4a", 0, 0, 0], ["Tl", "8c", 0.25, 0.25, 0.25], ["In", "4b", 0.5, 0.5, 0.5], ["Cl", "24e", 0.2496, 0, 0]], "relaxed_in": "r²SCAN+rVV10", "before_relaxation": {"source": "a calculated one from the Materials Project", "space_group": "Fm-3m", "cell": {"a": 10.241}, "sites": [["Li", "4a", 0, 0, 0], ["Tl", "8c", 0.25, 0.25, 0.25], ["In", "4b", 0.5, 0.5, 0.5], ["Cl", "24e", 0.2519, 0, 0]]}}, "notes_on_the_results": {"notes": ["Through its 6 Cl, Li shares faces with 8 Tl, and corners with 6 In. Through its 12 Cl, Tl shares faces with 4 Li, 6 Tl and 4 In, and corners with 12 Tl. Through its 6 Cl, In shares faces with 8 Tl, and corners with 6 Li.", "Another structure of this formula, one from Alexandria in space group P2_1/c, lies 6 meV per atom below the crystal. That structure has a formation energy of −1.525 eV per atom and 24.9 Å³ per atom, and is listed with 20 atoms in its primitive cell. On its own mesh of k-points, that structure's gap is 3.4 eV in r²SCAN+rVV10.", "No moments survive from a start with parallel spins.", "The band gap is direct, at Γ. The valence bands are as high at X, to within 0.01 eV."], "on_the_method": {"known_error": "On compounds with a large volume per atom in our tests, it missed measured formation enthalpies by 0.06 eV per atom and volumes by 1.7% on average. Its competing phases and elements may have used any of our builds. Put on one zero, their energies agreed within 0.13 meV per atom in nine of ten, but about one magnetic run in fifty ended in another state."}}, "run_times": {"relaxation_and_ground_state": ["The learned potential PET-MAD, first guess at the structure, which DFT may not use (10 atoms): 11 s on 4 vCPUs (Intel Xeon).", "Our DFT code, r²SCAN+rVV10 single point, 2 runs (10 atoms): 4 s (3×3×3 k-mesh) and 7 s (4×4×4 k-mesh, spin-polarised) on 4 vCPUs (AMD EPYC).", "Our DFT code, r²SCAN+rVV10 relaxation (10 atoms, 4×4×4 k-mesh, 5 steps): 8 s on 4 vCPUs (AMD EPYC).", "Our DFT code, r²SCAN+rVV10 relaxation (10 atoms, 6×6×6 k-mesh, 2 steps): 6 s on 16 vCPUs (Intel Xeon).", "Our DFT code, r²SCAN+rVV10 single point with band energies, 2 runs (10 atoms, 4×4×4 k-mesh): 5 s (bands at 6 k-points) and 10 s (bands at 20 k-points) on 4 vCPUs.", "Our DFT code, r²SCAN+rVV10+SOC single point with band energies (10 atoms, 3×3×3 k-mesh, bands at 7 k-points): 4 s on 16 vCPUs (Intel Xeon).", "Together these used 5.7 vCPU-minutes."]}}